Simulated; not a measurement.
{"formula": "Sc4Rh", "space_group": "I4/m", "property": "altermagnetism and spin splitting", "method": {"name": "r²SCAN", "program": "dft", "known_error": "Its classing of a given order agreed with a second analysis for all 137 antiferromagnets in our tests, so it is as sure as the calculated order and structure."}, "caution": "The crystal's structure or ground state is in some doubt; see the notes after the results.", "structure": {"cell": {"a": 8.063, "c": 3.322}, "sites": [["Sc", "8h", 0.2361, 0.422, 0], ["Rh", "2a", 0, 0, 0]], "relaxed_in": "r²SCAN", "starting_structure": "a calculated one from the Alexandria database"}, "values": {"is_altermagnet": false, "largest_spin_moment_within_a_sphere_μB": 0.15, "best_other_order_less_best_altermagnet_meV_per_magnetic_atom": -4.4}, "ground_state": {"method": "r²SCAN", "program": "dft", "energy_above_hull_meV_per_atom": 46, "magnetic_order": "antiferromagnetic"}, "notes_on_the_results": {"notes": ["In the calculated order, spins are opposed in all of the Sc–Sc pairs at 3.14 Å and in all at 3.24 Å. The real crystal's pattern can be another.", "It isn't an altermagnet, since a translation takes one spin's atoms to the other's, which makes the two spins' bands the same at every k-point. Of the orders that were searched, the best altermagnet lies 4.4 meV per Sc higher. That compares the best order of each sort on the structure and k-points of the search's rougher runs, and so leaves out what each gains by relaxing.", "The remaining notes are on the crystal's structure and ground state.", "Only some starts reach its moments, and DFT often gives such a metal moments that the real one lacks, so this one's may not be real."]}}